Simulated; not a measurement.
{"property": "how strain changes a point defect's energies", "host": "rock-salt ZrN", "formula": "ZrN", "defect": "H on a site of N", "symbol": "H_N", "method": "Plane-wave PAW DFT, in a supercell of 128 sites with 6×6×6 k-points, Methfessel–Paxton smearing of 0.2 eV and the defect's own symmetry, at 0 K and without vibrations, dispersion or spin–orbit coupling. It started on that site and was rattled and relaxed, and no other site was searched. PBEsol relaxed the atoms to 0.005 eV/Å without strain, and to 0.01 at each strain of the series. r²SCAN and RPBE each moved the atoms again, without strain. Each method has its own lattice and elastic constants, and its cutoff's middle is 510 eV in PBEsol, 570 eV in r²SCAN and 510 eV in RPBE. Each relaxed cell was searched for lower electronic states of that symmetry. A strained one starts from the unstrained structure and magnetic order, so another form may come lower under strain. Dipoles come from the stress less the perfect supercell's, averaged over the defect's own symmetry.", "known_error": "On about 4×4×4 k-points the main method (PBEsol, or RPBE in Fe, Co and Ni) missed 63 measured volumes of solutes and vacancies in elemental metals by just over 25% of their mean size on average, with every clear sign right, which narrowly fails a mark that was set beforehand. It was worst in iron and for both vacancies that were checked, whose contractions came out about twice the measured ones. No compound was checked. The series' departures from straight lines depend on the k-mesh, and are unsure.", "definitions": "Strain and stress are positive in tension. The conventional cell's a lies along x and its b in the plane of x and y, and tensors are listed as xx, yy, zz, yz, xz and xy. The elastic dipole is minus the formation energy's slope in the strain, with the atoms' chemical potentials fixed. The relaxation volume is that energy's slope in the pressure, where 1 Å³ is 6.24 meV/GPa. It's the crystal's change of volume at a fixed number of sites. An atom's listed neighbours are only its nearest, and may leave out bonds that are over about a tenth longer. Under biaxial strain the crystal is a film on the named plane with a free face, and under uniaxial stress a bar along the named direction with free sides, both by linear elasticity.", "notes": [], "host_crystal": {"space_group": "Fm-3m", "a_b_c_Å": {"PBEsol": [4.552, 4.552, 4.552], "r²SCAN": [4.586, 4.586, 4.586], "RPBE": [4.619, 4.619, 4.619]}, "volume_per_atom_Å3": {"PBEsol": 11.79, "r²SCAN": 12.06, "RPBE": 12.32}, "bulk_modulus_GPa": {"PBEsol": 269, "r²SCAN": 262, "RPBE": 237}, "elastic_constants_in_PBEsol_GPa": {"C11": 582, "C12": 112, "C44": 124}}, "structure_in_PBEsol": {"point_group_within_0.04_Å": "m-3m", "in_words": "One H has 6 Zr at 2.32 Å, and lies on a site of N, which in the perfect crystal has 6 neighbours at a mean 2.28 Å.", "nearest_atoms_Å": ["H 0.00 0.00 0.00", "Zr -2.32 0.00 0.00", "Zr 0.00 0.00 -2.32", "Zr 0.00 2.32 0.00", "Zr 0.00 -2.32 0.00", "Zr 0.00 0.00 2.32", "Zr 2.32 0.00 0.00"]}, "Bader_charges_and_volumes_in_PBEsol": "H -0.81 e and 7.0 Å³; the perfect host's N -1.87 e and 12.0 Å³; the perfect host's Zr +1.87 e and 11.6 Å³", "elastic_dipole_eV": {"PBEsol": [0.0, 0.0, 0.0, 0.0, 0.0, 0.0], "r²SCAN": [0.0, 0.0, 0.0, 0.0, 0.0, 0.0], "RPBE": [0.1, 0.1, 0.1, 0.0, 0.0, 0.0]}, "relaxation_volume_Å3": {"PBEsol": 0.0, "r²SCAN": 0.0, "RPBE": 0.0}, "slopes_of_the_formation_energy": {"meV_per_%_of_biaxial_strain": {"(0 0 1)": {"PBEsol": 1, "r²SCAN": 0, "RPBE": -1}}, "meV_per_%_of_strain_under_uniaxial_stress": {"[1 0 0]": {"PBEsol": 0, "r²SCAN": 0, "RPBE": 0}}}, "agreement_of_the_methods": "Each of the defect's volumes and slopes has 3 methods. All are close to zero in every method.", "series_in_PBEsol": {"hydrostatic_pressure": {"volume_change_%": [-1.5, 0.0, 1.5], "pressure_GPa": [4.17, 0.0, -3.89], "defect": {"change_in_formation_energy_meV": [-4, 0, -2], "mean_distance_from_H_to_its_6_nearest_Zr_Å": [2.307, 2.323, 2.339]}}, "biaxial_strain_on_(0 0 1)": {"strain_%": [-2.0, -1.0, 0.0, 1.0, 2.0], "stress_GPa": [-14.84, -6.95, 0.0, 6.1, 11.43], "volume_change_per_unit_strain": 1.61, "defect": {"change_in_formation_energy_meV": [-59, -15, 0, -13, -47], "mean_distance_from_H_to_its_6_nearest_Zr_Å": [2.288, 2.306, 2.323, 2.34, 2.356]}}, "uniaxial_stress_along_[1 0 0]": {"strain_%": [-1.0, 0.0, 1.0], "stress_GPa": [-5.77, 0.0, 5.15], "volume_change_per_unit_strain": 0.68, "defect": {"change_in_formation_energy_meV": [-9, 0, -8], "mean_distance_from_H_to_its_6_nearest_Zr_Å": [2.315, 2.323, 2.33]}}}, "run_times": ["PBEsol relaxation, in the DFT code (128 atoms): 86 s on 32 vCPUs (Intel Xeon).", "PBEsol relaxation and search for lower states of the perfect supercell, in the DFT code (128 atoms): 114 s on 32 vCPUs (Intel Xeon).", "PBEsol relaxation and search for lower states, in the DFT code (128 atoms): 267 s on 32 vCPUs (Intel Xeon).", "PBEsol relaxations and searches for lower states under strain of the perfect supercell, in the DFT code, 3 runs (128 atoms): 236 to 870 s each on 32 vCPUs (AMD EPYC, Intel Xeon).", "PBEsol relaxations and searches for lower states under strain, in the DFT code, 3 runs (128 atoms): 519 to 1,554 s each on 32 vCPUs (AMD EPYC).", "r²SCAN relaxation and search for lower states of the perfect supercell, in the DFT code (128 atoms): 167 s on 32 vCPUs (Intel Xeon).", "r²SCAN relaxation and search for lower states, in the DFT code (128 atoms): 566 s on 32 vCPUs (AMD EPYC).", "RPBE relaxation and search for lower states of the perfect supercell, in the DFT code (128 atoms): 165 s on 32 vCPUs (Intel Xeon).", "RPBE relaxation and search for lower states, in the DFT code (128 atoms): 1,563 s on 32 vCPUs (Intel Xeon)."]}